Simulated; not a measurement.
{"material": "amorphous SiO₂/largely crystalline HfO₂ with an oxide layer of Lu", "family": "dipole layers between amorphous silica and largely crystalline hafnia", "design": {"dopant": "Lu", "codopant": null, "share": 50}, "added_cations_1e14_per_cm2": {"Lu": 7.26}, "method": "Learned potentials made this structure. NEP89 quenched the two films, and PET-MAD relaxed them, and then, with every mass set to 25 u, melted the middle of the stack at 5000 K, held it at 3200 K for 4.5 ps, cooled it to 1400 K in 9 ps and then to 100 K, and relaxed it. r²SCAN at 500 eV (PAW, Γ point, dipole correction) then relaxed it for up to 12 steps, towards 0.12 eV/Å. Atoms tagged 0 stayed where the potentials put them, and those tagged 2 moved as one body. The undoped stacks' and crystalline oxides' values were calculated beforehand in the DFT code, with the same PAW files. A threshold shift is the vacuum step of a blank, which is the same stack with a layer of HfO₂, less this stack's.", "check_against_measurements": "This method missed its check: for six elements, differences between mean shifts were 0.32 V off, where 0.25 was allowed and predicting no change gives 0.44. That supports a large change's direction, and not its size. The other quantities are unchecked. No measured shift was compared for Lu.", "limits": "There is no silicon channel, gate metal or fixed charge, and the layer was put at the interface by hand. The potentials have no explicit long-range electrostatics. PET-MAD's energies favour large dipoles more than r²SCAN's do, so it probably exaggerates differences between layers. The slab's free faces can set its gap. The melt's height is fixed by an assumed volume for each oxide, which the added thickness mostly repeats.", "note": "This is one small glass. Its step scatters from glass to glass by 0.6 to 1.2 V, depending on the layer, so only the mean of many is a prediction. A state's shares are as the DFT code divides it among the atoms, and another division would give other shares.", "zero_of_the_shifts": "The blank only adds HfO₂ to HfO₂, which should shift nothing, yet its vacuum step lies 0.26 ± 0.05 V from that of the stack with no layer, for an unknown cause. So the zero of these shifts is unsure by about that much, and those from the blank were mostly more negative than the measured ones. This layer's mean shift is negative from the blank and positive from the stack with no layer, so the calculation doesn't show which way it moves a threshold.", "threshold_shift_of_all_cells_V": {"mean": -0.252, "standard_error": 0.076, "cells": 128, "mean_from_the_stack_with_no_layer": 0.013}, "r2SCAN": {"vacuum_step_hafnia_less_silica_eV": -1.338, "slab_gap_eV": 4.114, "highest_filled_state_shares": {"O": 0.88, "Si": 0.0, "Hf": 0.04, "Lu": 0.08}, "lowest_empty_state_shares": {"O": 0.46, "Si": 0.01, "Hf": 0.47, "Lu": 0.06}, "threshold_shift_V": -0.123, "largest_force_left_eV_per_angstrom": 0.312, "dopants": {"Lu": {"effective_coordination_number": 5.19, "oxygen_bond_angstrom": 2.207, "share_of_its_oxygens_on_Si": 0.39, "share_of_its_oxygens_on_Hf": 0.64}}, "Si_O_Si_bridges": 44, "oxygens_on_one_Si": 9, "O_O_bonds": 0}, "structure_from_the_learned_potentials": {"cell_angstrom": [10.5, 10.5, 29.0], "elements": "O Si O O O O O O O O O O O Si Si Si O O Si Si O O O O Si Si O Si Si O Si O Si O O O O Si O Si Si O O O Si O O O O O Si O O O O O O O Si O Si O Si O O Si Si Si Si O O O Hf O O Hf Hf O O O O O O O O O O O O Hf O O O Hf O Hf O O O O O O Hf O Hf O O Hf Hf Hf O O Hf O O O Hf Hf O O O O Hf O Hf Hf O Hf O Hf O Hf O O Hf Hf O O O Hf O O O Hf Lu O Lu O O Lu O Lu O Lu O Lu O O O Lu O O O Lu", "tags": "01100111000100001100110111110001100100111000001010010110000111100011001111121122222111212221111211212221112211212222112211212122112221122211121211111111111111111111", "positions_angstrom": [[9.02, 7.674, 6.094], [8.174, 8.691, 12.236], [3.274, 8.051, 11.105], [6.569, 7.898, 8.703], [5.704, 0.952, 7.745], [1.494, 5.911, 13.509], [6.566, 9.23, 12.179], [2.56, 1.483, 10.047], [7.184, 9.766, 6.156], [5.627, 4.313, 5.527], [6.888, 3.154, 7.412], [8.735, 4.919, 12.783], [9.786, 10.264, 6.053], [10.114, 6.482, 6.432], [3.222, 9.884, 6.374], [6.782, 3.162, 5.784], [6.58, 1.381, 11.886], [3.269, 5.252, 11.668], [4.653, 4.762, 6.793], [9.652, 3.538, 6.068], [5.508, 6.064, 10.335], [1.226, 6.677, 10.789], [3.261, 10.345, 7.926], [5.568, 2.598, 9.803], [4.857, 5.552, 11.718], [2.109, 7.796, 9.896], [1.701, 9.362, 9.642], [1.666, 5.534, 11.893], [9.175, 4.836, 8.69], [6.327, 1.685, 5.293], [5.993, 0.391, 6.221], [7.007, 10.227, 9.865], [1.878, 7.15, 14.532], [0.166, 2.249, 5.926], [3.303, 5.57, 6.369], [8.071, 7.608, 13.432], [5.41, 5.811, 7.759], [2.508, 6.942, 6.786], [3.717, 2.169, 12.376], [6.383, 2.876, 11.146], [7.724, 8.856, 9.365], [2.224, 7.022, 8.378], [3.272, 8.268, 6.293], [9.987, 6.098, 8.024], [8.67, 9.215, 6.584], [1.891, 0.118, 5.752], [8.425, 8.185, 10.693], [4.352, 3.371, 7.63], [7.813, 3.442, 10.899], [10.084, 5.055, 5.621], [0.534, 0.724, 6.456], [9.812, 4.45, 10.109], [1.067, 7.062, 6.074], [6.889, 2.534, 14.264], [4.574, 0.088, 10.869], [8.748, 9.251, 8.206], [8.274, 3.358, 5.212], [9.363, 3.619, 7.651], [5.638, 2.512, 8.218], [2.386, 10.406, 12.158], [6.121, 10.444, 11.182], [5.449, 6.337, 13.002], [9.302, 3.902, 11.59], [4.597, 10.316, 5.653], [0.81, 0.624, 8.085], [6.348, 6.304, 8.959], [3.313, 1.0, 11.422], [3.048, 8.952, 12.497], [2.168, 0.381, 8.975], [7.698, 5.417, 8.954], [4.329, 9.096, 13.439], [9.491, 2.412, 12.369], [6.349, 0.61, 16.599], [8.778, 7.022, 16.452], [7.154, 8.927, 20.183], [2.004, 0.889, 23.355], [1.699, 10.284, 19.626], [3.852, 9.235, 19.909], [3.753, 7.287, 23.787], [3.753, 10.094, 23.728], [7.252, 10.096, 23.735], [7.255, 2.038, 23.786], [3.754, 4.845, 23.733], [7.778, 4.892, 15.565], [7.717, 0.824, 19.59], [5.588, 9.604, 17.839], [8.994, 4.892, 21.779], [10.386, 0.808, 19.642], [9.002, 7.613, 21.972], [9.003, 0.891, 23.358], [5.502, 10.14, 21.774], [9.259, 9.367, 17.779], [5.363, 1.666, 18.887], [5.831, 10.422, 19.733], [10.345, 2.459, 17.457], [2.004, 6.139, 23.36], [7.75, 6.558, 19.115], [3.75, 3.747, 20.152], [8.992, 10.14, 21.773], [2.666, 4.277, 17.44], [7.251, 4.847, 23.741], [5.502, 4.891, 21.778], [5.505, 0.89, 23.359], [0.254, 8.786, 20.148], [5.555, 3.521, 19.391], [5.662, 7.007, 16.35], [3.753, 2.035, 23.785], [0.254, 3.476, 22.26], [4.113, 5.424, 16.564], [7.284, 6.06, 17.263], [2.001, 4.887, 21.777], [8.691, 4.361, 17.991], [3.755, 8.725, 22.256], [2.004, 2.361, 21.968], [5.504, 7.612, 21.974], [2.001, 10.136, 21.772], [3.846, 8.393, 18.081], [9.112, 2.311, 19.093], [0.251, 10.095, 23.725], [0.254, 7.287, 23.785], [1.988, 8.986, 17.947], [7.705, 1.954, 17.233], [0.254, 8.724, 22.255], [2.498, 1.17, 18.617], [7.254, 3.481, 22.262], [8.978, 9.696, 19.636], [7.255, 7.289, 23.788], [3.754, 3.476, 22.259], [10.493, 3.65, 20.065], [8.234, 1.145, 13.586], [0.255, 2.036, 23.784], [9.002, 6.142, 23.363], [5.506, 2.363, 21.973], [0.306, 6.206, 18.997], [9.166, 5.342, 19.712], [5.505, 6.14, 23.363], [9.004, 2.364, 21.971], [0.252, 4.846, 23.731], [2.259, 2.336, 14.949], [8.928, 3.224, 16.175], [4.667, 1.288, 16.089], [2.003, 7.61, 21.97], [10.366, 4.284, 15.185], [7.253, 8.73, 22.259], [2.125, 5.031, 19.439], [1.91, 8.338, 13.46], [1.924, 2.351, 17.036], [5.553, 4.013, 11.994], [6.97, 10.246, 14.905], [5.978, 8.22, 14.248], [8.971, 10.012, 12.643], [0.63, 2.936, 13.791], [3.554, 6.53, 18.486], [4.29, 2.395, 14.389], [5.656, 4.668, 17.782], [9.457, 6.166, 14.57], [0.739, 4.193, 11.98], [7.472, 3.547, 20.124], [0.568, 7.362, 15.429], [0.043, 7.8, 17.473], [4.733, 4.375, 14.996], [9.574, 1.718, 14.884], [3.12, 6.904, 15.529], [6.667, 4.614, 13.84]]}, "structure_after_r2SCAN": {"cell_angstrom": [10.5, 10.5, 29.0], "elements": "O Si O O O O O O O O O O O Si Si Si O O Si Si O O O O Si Si O Si Si O Si O Si O O O O Si O Si Si O O O Si O O O O O Si O O O O O O O Si O Si O Si O O Si Si Si Si O O O Hf O O Hf Hf O O O O O O O O O O O O Hf O O O Hf O Hf O O O O O O Hf O Hf O O Hf Hf Hf O O Hf O O O Hf Hf O O O O Hf O Hf Hf O Hf O Hf O Hf O O Hf Hf O O O Hf O O O Hf Lu O Lu O O Lu O Lu O Lu O Lu O O O Lu O O O Lu", "tags": "01100111000100001100110111110001100100111000001010010110000111100011001111121122222111212221111211212221112211212222112211212122112221122211121211111111111111111111", "positions_angstrom": [[9.02, 7.674, 6.094], [8.276, 8.762, 12.224], [3.342, 8.168, 11.056], [6.569, 7.898, 8.703], [5.704, 0.952, 7.745], [1.741, 6.082, 13.425], [6.681, 9.352, 12.198], [2.6, 1.547, 9.962], [7.184, 9.766, 6.156], [5.627, 4.313, 5.527], [6.888, 3.154, 7.412], [9.193, 5.208, 12.728], [9.786, 10.264, 6.053], [10.114, 6.482, 6.432], [3.222, 9.884, 6.374], [6.782, 3.162, 5.784], [6.731, 1.486, 11.867], [3.385, 5.365, 11.604], [4.653, 4.762, 6.793], [9.652, 3.538, 6.068], [5.577, 6.002, 10.333], [1.28, 6.768, 10.777], [3.261, 10.345, 7.926], [5.786, 2.725, 9.795], [4.963, 5.561, 11.742], [2.154, 7.852, 9.874], [1.691, 9.394, 9.637], [1.806, 5.643, 11.841], [9.175, 4.836, 8.69], [6.327, 1.685, 5.293], [5.993, 0.391, 6.221], [6.996, 10.249, 9.846], [2.331, 7.234, 14.458], [0.166, 2.249, 5.926], [3.303, 5.57, 6.369], [8.184, 7.695, 13.438], [5.41, 5.811, 7.759], [2.508, 6.942, 6.786], [3.42, 2.37, 12.366], [6.495, 2.996, 11.204], [7.716, 8.869, 9.366], [2.224, 7.022, 8.378], [3.272, 8.268, 6.293], [9.987, 6.098, 8.024], [8.67, 9.215, 6.584], [1.891, 0.118, 5.752], [8.43, 8.204, 10.68], [4.352, 3.371, 7.63], [7.816, 3.838, 11.333], [10.084, 5.055, 5.621], [0.534, 0.724, 6.456], [9.851, 4.372, 10.051], [1.067, 7.062, 6.074], [7.28, 2.728, 14.145], [4.658, 0.336, 10.944], [8.748, 9.251, 8.206], [8.274, 3.358, 5.212], [9.363, 3.619, 7.651], [5.638, 2.512, 8.218], [2.398, 10.506, 12.072], [6.204, 10.554, 11.205], [5.67, 6.409, 12.91], [9.581, 4.036, 11.629], [4.597, 10.316, 5.653], [0.81, 0.624, 8.085], [6.348, 6.304, 8.959], [3.298, 1.153, 11.385], [3.144, 9.101, 12.437], [2.168, 0.381, 8.975], [7.698, 5.417, 8.954], [4.46, 9.312, 13.318], [9.712, 2.514, 12.274], [6.686, 0.979, 16.504], [9.311, 7.248, 16.359], [7.695, 9.169, 20.021], [2.561, 1.123, 23.205], [2.256, 10.501, 19.493], [4.404, 9.403, 19.828], [4.31, 7.522, 23.637], [4.31, 10.329, 23.578], [7.808, 10.331, 23.585], [7.812, 2.272, 23.636], [4.31, 5.079, 23.583], [8.249, 5.09, 15.397], [8.273, 1.071, 19.454], [6.046, 9.905, 17.706], [9.55, 5.126, 21.629], [10.955, 1.032, 19.48], [9.559, 7.847, 21.822], [9.559, 1.125, 23.208], [6.059, 10.374, 21.624], [9.816, 9.62, 17.637], [5.964, 1.928, 18.714], [6.398, 10.671, 19.599], [10.898, 2.652, 17.274], [2.56, 6.374, 23.21], [8.248, 6.746, 18.977], [4.306, 3.988, 20.01], [9.549, 10.375, 21.623], [3.168, 4.477, 17.31], [7.808, 5.082, 23.591], [6.059, 5.126, 21.628], [6.061, 1.124, 23.209], [0.792, 8.997, 19.987], [6.114, 3.778, 19.263], [6.092, 7.251, 16.333], [4.31, 2.27, 23.635], [0.811, 3.71, 22.11], [4.614, 5.601, 16.442], [7.814, 6.27, 17.107], [2.558, 5.121, 21.627], [9.24, 4.572, 17.804], [4.312, 8.96, 22.106], [2.561, 2.595, 21.818], [6.06, 7.847, 21.824], [2.558, 10.37, 21.622], [4.407, 8.597, 18.01], [9.686, 2.522, 18.914], [0.808, 10.329, 23.575], [0.811, 7.522, 23.635], [2.569, 9.226, 17.803], [8.2, 2.171, 17.068], [0.811, 8.959, 22.105], [3.138, 1.398, 18.602], [7.81, 3.715, 22.112], [9.527, 9.939, 19.483], [7.812, 7.523, 23.638], [4.311, 3.711, 22.109], [11.039, 3.858, 19.908], [8.519, 1.223, 13.574], [0.812, 2.27, 23.634], [9.559, 6.376, 23.213], [6.062, 2.597, 21.823], [0.81, 6.409, 18.916], [9.656, 5.522, 19.558], [6.061, 6.375, 23.213], [9.56, 2.599, 21.821], [0.809, 5.08, 23.58], [2.682, 2.537, 14.88], [9.456, 3.383, 15.998], [4.992, 1.711, 16.026], [2.56, 7.844, 21.82], [10.807, 4.327, 14.869], [7.81, 8.964, 22.109], [2.631, 5.237, 19.299], [2.087, 8.494, 13.5], [2.537, 2.503, 16.94], [5.494, 3.97, 12.105], [7.224, 10.513, 14.833], [6.024, 8.249, 14.18], [9.134, 10.07, 12.532], [1.084, 2.821, 13.572], [4.01, 6.735, 18.337], [4.659, 2.654, 14.19], [6.169, 4.881, 17.641], [9.961, 6.309, 14.501], [0.936, 4.285, 11.876], [8.042, 3.804, 19.972], [1.216, 7.238, 15.579], [0.585, 8.008, 17.451], [5.213, 4.556, 14.904], [9.975, 1.754, 14.754], [3.783, 7.058, 15.126], [7.187, 4.792, 13.594]]}, "run_times": ["melt and quench of 2 cells with the learned potential PET-MAD, 64 runs (164 atoms): 2,737 to 4,659 s each on 4 vCPUs (AMD EPYC, Intel Xeon).", "r²SCAN relaxation, 128 runs (164 atoms): 130 to 1,307 s each on 16 vCPUs (AMD EPYC, Intel Xeon).", "HSE06 single point, 4 runs (164 atoms): 473 to 563 s each on 16 vCPUs (AMD EPYC)."]}